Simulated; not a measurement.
{"formula": "CaLuNi2Al4", "space_group": "Amm2", "property": "optical response and colour of a metal", "method": {"name": "r²SCAN", "program": "dft", "known_error": "In our tests on 21 metals, its reflectance near 633 nm missed the measured one by 4 percentage points in the median, but by 19 to 28 in copper, TiN and AuAl₂, and in an earlier test by 38 in VN."}, "notes": ["The spectrum is that of independent particles, without local fields or spin–orbit coupling. The free electrons' damping isn't calculated, but taken as 0.1 eV. The transitions between bands are smeared by 0.1 eV, and their lifetimes, which would smooth peaks and dips, are left out.", "A reflectance is a flat surface's at normal incidence, and the colour is that of its mirror reflection in daylight. They and ε are means over polarisations. The film is free-standing and has that mean ε, and the sunlight is AM1.5G. The sphere is far smaller than the wavelength, and a value for a range is a mean over photon energy.", "The lowest plasmon is taken as the first energy at which ε₁ rises through zero with an ε₂ under 2, or under 5 if that zero is sharp. The strongest peak of energy loss can lie far higher. Over 8 eV ε₁ often grazes zero, so the plasmon can be many eV wide, and another zero could have counted. Its energy hasn't been tested against measurement."], "structure": {"cell": {"a": 6.938, "b": 4.018, "c": 10.046}, "sites": [["Ca", "2a", 0, 0, 0], ["Lu", "2b", 0.5, 0, 0.1153], ["Ni", "2a", 0, 0, 0.274], ["Ni", "2b", 0.5, 0, 0.8408], ["Al", "4c", 0.1968, 0, 0.7192], ["Al", "4c", 0.3085, 0, 0.3958]], "relaxed_in": "r²SCAN", "starting_structure": "a calculated one from the Open Quantum Materials Database"}, "values": {"unscreened_plasma_energy_of_free_electrons_eV": 4.24, "least_unscreened_plasma_energy_over_polarisations_eV": 3.66, "polarisation_of_plasmon_and_onset": "along b", "lowest_plasmon_eV": 14.59, "interband_onset_eV": null, "reflectance_percent": {"450 nm": 54, "550 nm": 51, "633 nm": 51, "650 nm": 52}, "permittivity_at_633_nm": {"ε1": -0.34, "ε2": 17}, "interband_ε2": {"0.5 eV": 69, "0.75 eV": 37, "1 eV": 24, "1.25 eV": 19, "1.5 eV": 19, "2 eV": 17, "3 eV": 13, "5 eV": 7.0}, "plasmonic_quality_−ε1/ε2_at_633_nm": 0.02, "colour_CIELAB": {"L*": 77, "a*": 1, "b*": -2, "C*": 2}, "sunlight_absorbed_by_an_opaque_piece_percent": 42, "daylight_through_a_10_nm_film_percent": 26, "width_of_hyperbolic_range_eV": 0.0, "absorption_of_a_small_sphere_in_water_um2_per_um3": {"400 to 700 nm": 17, "700 to 1350 nm": 6.7}, "mean_interband_ε2_from_800_to_2500_nm": 30}, "ground_state": {"method": "r²SCAN", "program": "dft", "energy_above_hull_meV_per_atom": 21, "magnetic_order": "none"}, "notes_on_the_results": {"notes": ["The free electrons' plasma energy is 4.24 eV (3.7 along a, 5.0 along b and 4.0 along c). The plasmon is given for light polarised along b, where the crystal conducts best. That polarisation's ε₁ first rises through zero at 1.67 eV, but with an ε₂ of 18 that is too damped to count as a plasmon. The lowest zero that is sharp, or has little loss, is the plasmon at 14.59 eV.", "For light polarised along b, the ε₂ of the transitions between bands is already over 1 at 0.3 eV, the lowest energy that is looked at, so no onset is given. A clear window, in which it stays under 1 just above the plasmon, is looked for only where the plasmon lies under 5 eV.", "At 633 nm, by axis, ε is 0.28 + 13i along a, −2.2 + 18i along b and 0.87 + 21i along c. Depending on the polarisation, it reflects 46% along a, 54% along b and 54% along c, a contrast of 9 points by the unrounded values.", "The absorption of a small sphere of it in water has no strong, clear peak between 0.5 and 5 eV, but rises to 74 μm² per μm³ by 5 eV. The sphere's plasmon needs ε₁ near −3.5 and a small ε₂.", "From 1.23 eV to 2.77 eV, ε₁ is negative for one polarisation and positive for another. But to count as hyperbolic it has to be larger in size than ε₂ in both, and no such range is 0.05 eV wide. Within that stretch it comes nearest at 1.40 eV, where ε is −6.7 + 23i along a, −7.6 + 17i along b and 6.4 + 19i along c."]}, "run_times": {"this_property": ["r²SCAN single point with independent-particle optics (8 atoms, 480 k-points, 240-point k-mesh for the optics, 105 bands, k·p interpolation between the k-points): 2.3 min on 4 vCPUs (Intel Xeon)."]}}